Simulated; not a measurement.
{"formula": "Ra2Cu3O4Br2", "space_group": "I4/mmm", "property": "magnetic ground state among collinear orders", "method": {"name": "r²SCAN", "program": "dft", "known_error": "On oxides and halides that come out as metals without a U in our tests, it told rightly whether a magnet has a net moment or is an antiferromagnet in 25 of 44, and gave moments to 32 of 38 that have no magnetic order."}, "notes": ["The moments are spins alone, and a site's is that within a sphere whose radius is about 0.4 of its atom's shortest bond.", "A label such as Cu1 counts that element's sites, in the structure's order.", "The values with spin–orbit coupling rest on a further run, with no atom moved and the spins started along c. All the others leave it out.", "The polarisation is averaged over about 0.1 eV.", "Nearly all the compounds of Ra from which the hull is built are copies of like elements' compounds, so a missing competing phase is likelier than usual.", "r²SCAN binds monovalent Cu in oxides too weakly against divalent Cu and the metal, by about 0.1 eV for each Cu atom in our test against measurement. So it makes Cu₂O unstable against CuO and Cu, though the real one is stable. r²SCAN binds monovalent Cu in halides too weakly against divalent Cu and the metal, by 0.3 to 0.5 eV for each Cu atom in our tests against measurement. So it makes the real CuCl, CuBr and CuI unstable, and halides with less Cu too stable.", "Without a U, r²SCAN can turn an insulating oxide or halide with moments into a metal.", "r²SCAN can give a metal moments that are too large, or that the real one lacks, and can choose the wrong order."], "caution": "Some of these results are doubtful; see the notes after them.", "structure": {"cell": {"a": 5.539, "c": 15.857}, "sites": [["Ra", "4e", 0, 0, 0.3707], ["Cu", "2a", 0, 0, 0], ["Cu", "4c", 0, 0.5, 0], ["O", "8h", 0.2443, 0.2443, 0], ["Br", "4d", 0, 0.5, 0.25]], "relaxed_in": "r²SCAN", "starting_structure": "a guess, made by putting other elements into another crystal's structure, with its cell estimated from like compounds, by learned potentials and a fit to DFT's volumes"}, "values": {"magnetic_order": "ferrimagnetic", "kind_of_order_is_decided_in_this_method": false, "net_moment_μB_per_formula_unit": 0.88, "magnetisation_T": 0.042, "site_moments_μB": {"Cu1": 0.58, "Cu2": [0.46, -0.46], "O": 0.07}, "spin_polarisation_at_fermi_level_percent": 51, "with_spin_orbit": {"sizes_of_spin_moments_μB": {"Cu": {"from": 0.46, "to": 0.58}}, "net_spin_moment_μB_per_formula_unit": 0.89}, "without_it_on_the_same_k_points": {"sizes_of_spin_moments_μB": {"Cu": {"from": 0.46, "to": 0.58}}, "net_spin_moment_μB_per_formula_unit": 0.89}, "list_of_orders": [{"order": "the ground state's order (spins opposed in half of the Cu1–Cu2 pairs at 2.77 Å, all of the Cu2–Cu2 pairs at 3.92 Å, none of the Cu1–Cu1 pairs at 5.54 Å and all of the Cu2–Cu2 pairs at 7.94 Å)", "energy_meV_per_magnetic_atom": -35}, {"order": "spins opposed in half of the Cu1–Cu2 pairs at 2.77 Å, all of the Cu2–Cu2 pairs at 3.92 Å, none of the Cu1–Cu1 pairs at 5.54 Å and none of the Cu2–Cu2 pairs at 7.94 Å", "energy_meV_per_magnetic_atom": -35}, {"order": "parallel spins (0.5 μB on only 1/3 of the Cu)", "energy_meV_per_magnetic_atom": 0}]}, "ground_state": {"method": "r²SCAN", "program": "dft", "energy_above_hull_meV_per_atom": 5}, "notes_on_the_results": {"notes": ["By their coarse meshes of k-points, the list's energies can be several meV off.", "The magnetic order is undecided, since the lowest states are too close to rank with confidence. One of them has opposed spins and no net moment, and the values are for another. Spins are opposed in half of the Cu1–Cu2 pairs at 2.77 Å and in all of the Cu2–Cu2 pairs at 3.92 Å. The pairs that O bridges at over 140° are Cu–O–Cu at 3.92 Å (177°), all opposed.", "This is the lowest state found from 13 collinear starts. The list's distances and energies, per Cu, are from rougher runs with fewer k-points, on the structure relaxed from parallel spins. With the two compared states relaxed and with the full k-points, this state lies 35 meV per Cu below parallel spins. The list leaves out further states, from 0.0 up.", "It isn't a half-metal: the minority spin has a gap of 0.43 eV, but the Fermi level lies 0.15 eV above it."]}}